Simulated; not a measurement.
{"formula": "Mg5InAl", "space_group": "C2/c", "property": "optical response and colour of a metal", "method": {"name": "r²SCAN", "program": "dft", "known_error": "In our tests on 21 metals, its reflectance near 633 nm missed the measured one by 4 percentage points in the median, but by 19 to 28 in copper, TiN and AuAl₂, and in an earlier test by 38 in VN."}, "notes": ["The spectrum is that of independent particles, without local fields or spin–orbit coupling. The free electrons' damping isn't calculated, but taken as 0.1 eV. The transitions between bands are smeared by 0.1 eV, and their lifetimes, which would smooth peaks and dips, are left out.", "A reflectance is a flat surface's at normal incidence, and the colour is that of its mirror reflection in daylight. They and ε are means over polarisations. The film is free-standing and has that mean ε, and the sunlight is AM1.5G. The sphere is far smaller than the wavelength, and a value for a range is a mean over photon energy.", "The lowest plasmon is taken as the first energy at which ε₁ rises through zero with an ε₂ under 2, or under 5 if that zero is sharp. The strongest peak of energy loss can lie far higher. Over 8 eV ε₁ often grazes zero, so the plasmon can be many eV wide, and another zero could have counted. Its energy hasn't been tested against measurement."], "structure": {"cell": {"a": 7.709, "b": 8.273, "c": 10.246, "beta": 107.91}, "sites": [["Mg", "4e", 0, 0.1503, 0.25], ["Mg", "8f", 0.1103, 0.3514, 0.5338], ["Mg", "8f", 0.203, 0.1944, 0.8386], ["In", "4a", 0, 0, 0], ["Al", "4e", 0, 0.495, 0.25]], "relaxed_in": "r²SCAN", "starting_structure": "a calculated one from the Alexandria database"}, "values": {"unscreened_plasma_energy_of_free_electrons_eV": 6.11, "least_unscreened_plasma_energy_over_polarisations_eV": 5.64, "polarisation_of_plasmon_and_onset": "in the direction in which the crystal conducts best", "lowest_plasmon_eV": 11.73, "interband_onset_eV": null, "reflectance_percent": {"450 nm": 86, "550 nm": 85, "633 nm": 84, "650 nm": 84}, "permittivity_at_633_nm": {"ε1": -34, "ε2": 22}, "interband_ε2": {"0.5 eV": 96, "0.75 eV": 67, "1 eV": 57, "1.25 eV": 71, "1.5 eV": 49, "2 eV": 20, "3 eV": 5.2, "5 eV": 0.94}, "plasmonic_quality_−ε1/ε2_at_633_nm": 1.6, "colour_CIELAB": {"L*": 94, "a*": 0, "b*": -1, "C*": 1}, "sunlight_absorbed_by_an_opaque_piece_percent": 17, "daylight_through_a_10_nm_film_percent": 15, "width_of_hyperbolic_range_eV": 0.0, "absorption_of_a_small_sphere_in_water_um2_per_um3": {"400 to 700 nm": 5.8, "700 to 1350 nm": 1.8}, "mean_interband_ε2_from_800_to_2500_nm": 65}, "ground_state": {"method": "r²SCAN", "program": "dft", "energy_above_hull_meV_per_atom": 94, "magnetic_order": "none"}, "notes_on_the_results": {"notes": ["The free electrons' plasma energy is 6.11 eV (6.5 nearly perpendicular to the bc plane, 6.2 at 6° from c and 5.6 along b). The plasmon is given for light polarised in the direction in which the crystal conducts best. With the transitions between bands, the lowest plasmon lies at 11.73 eV, where that polarisation's ε₁ rises through zero and ε₂, with the free electrons' part, is 0.09.", "For light polarised in the direction in which the crystal conducts best, the ε₂ of the transitions between bands is already over 1 at 0.3 eV, the lowest energy that is looked at, so no onset is given. A clear window, in which it stays under 1 just above the plasmon, is looked for only where the plasmon lies under 5 eV.", "At 633 nm, depending on the polarisation, the reflectance runs from 82 to 85%, a contrast of 3 points.", "The absorption of a small sphere of it in water has no strong, clear peak between 0.5 and 5 eV, but rises to 166 μm² per μm³ by 5 eV. The sphere's plasmon needs ε₁ near −3.5 and a small ε₂.", "From 0.96 eV to 1.15 eV, ε₁ is negative for one polarisation and positive for another. But to count as hyperbolic it has to be larger in size than ε₂ in both, and no such range is 0.05 eV wide. Within that stretch it comes nearest at 1.04 eV, where ε is −59 + 54i nearly perpendicular to the bc plane and 13 + 70i along b."]}, "run_times": {"this_property": ["r²SCAN single point with independent-particle optics (14 atoms, 243 k-points, 156 bands, k·p interpolation between the k-points): 39 s on 16 vCPUs (AMD EPYC)."]}}